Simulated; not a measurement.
{"formula": "Ba12Pd6Ag", "space_group": "Im-3", "property": "magnetic ground state among collinear orders", "method": {"name": "r²SCAN", "program": "dft", "known_error": "On metals with no moment on V to Ni or in an f shell in our tests, it told rightly whether a magnet has a net moment or is an antiferromagnet in 4 of 7, gave moments to 7 of 18 that have no magnetic order, and made weak magnets' moments several times too large. Its competing phases and elements may have used any of our builds. Put on one zero, their energies agreed within 0.13 meV per atom in nine of ten, but about one magnetic run in fifty ended in another state."}, "notes": ["The moments are spins alone, and a site's is that within a sphere whose radius is about 0.4 of its atom's shortest bond.", "The polarisation is averaged over about 0.1 eV."], "caution": "Some of these results are doubtful; see the notes after them.", "values": {"magnetic_order": "ferromagnetic", "kind_of_order_is_decided_in_this_method": true, "net_moment_μB_per_formula_unit": 2.66, "magnetisation_T": 0.041, "site_moments_μB": {"Ba": 0.04}, "spin_polarisation_at_fermi_level_percent": 4, "list_of_orders": [{"order": "parallel spins", "energy_meV_per_magnetic_atom": 0}, {"order": "no moments", "energy_meV_per_magnetic_atom": 15.6}]}, "structure": {"cell": {"a": 11.508}, "sites": [["Ba", "24g", 0, 0.182, 0.3146], ["Pd", "12e", 0.1196, 0, 0.5], ["Ag", "2a", 0, 0, 0]], "relaxed_in": "r²SCAN", "starting_structure": "a calculated one from the Alexandria database"}, "ground_state": {"method": "r²SCAN", "program": "dft", "energy_above_hull_meV_per_atom": 44}, "notes_on_the_results": {"notes": ["By their coarse meshes of k-points, the list's energies can be several meV off.", "DFT often gives a metal weak moments that the real one lacks, so this one's may not be real.", "This is the lowest state found from seven collinear starts. The list's distances and energies, per Ba, are from rougher runs with fewer k-points, on the structure relaxed from parallel spins. With the two compared states relaxed and with the full k-points, the best other state lies 15.9 meV per Ba higher. Most of the moment lies outside the spheres of the atoms that count as magnetic, so these energies aren't couplings between those atoms' spins."]}}